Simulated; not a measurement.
{"fragment": "AlH2(N(CH3)3)", "formula": "AlC3H11N", "face": "Ru(0001)", "about": "Part of a network of reactions for the thermal atomic layer deposition of Ru on itself. The slab was cut from the crystal at rev-vdW-DF2's lattice (a = 2.711, c = 4.276 Å), and is 6.4 Å thick, with its lowest 50% of atoms held. In rev-vdW-DF2's tests of this slab with Cl, CO and an adatom, a finer k-mesh than the energies' moved an energy of adsorption by up to 0.01 eV (0.5%), a wider cell (where the site was the same) by 0.01 eV (0.6%), and more held layers by 0.07 eV (3.3%), where the percentages are of those energies' mean size.", "method": "Plane-wave PAW DFT. rev-vdW-DF2 made the structures and vibrations, from starts that learned potentials proposed, and r²SCAN+rVV10, optB88-vdW and RPBE are single points on those structures. optB88-vdW is close kin to rev-vdW-DF2, so their agreement shows little, and RPBE has no dispersion, so it binds large fragments too weakly. A star marks what is adsorbed. Each fragment is alone in its cell on a clean face, where a film that grows is crowded and rough. Energies are electronic, with no zero-point energy unless they say so. The slab is Ru64, with its lowest 32 atoms held, in a cell of 1.02 nm² by 25 Å, with a dipole correction. Its k-mesh is 2×2 shifted for structures and 3×3 shifted for energies, which are extrapolated from a Gaussian smearing of 0.2 eV. Each energy had a search for lower electronic states. rev-vdW-DF2's also tested for a magnet, and the other methods have spin only where it found one. Free molecules and solids were relaxed in rev-vdW-DF2 too, in cells and meshes of their own, and each method has one cutoff for them and the slab. Atoms count as bonded within 1.22 times the sum of their covalent radii plus 0.1 Å, and hollows of different stacking aren't told apart. Wavenumbers are with the slab held still, so by the reduced mass the stretch of a bond to one of its atoms is too low, by up to about half where that atom is much the lighter.", "search": "The learned potential PET-MAD relaxed 112 starts, which were made by docking it at random sites. It then tried 96 changes to the lowest. Another learned potential relaxed 144 more starts. DFT relaxed 4 of the proposed structures.", "known_errors": ["Against 9 binding energies of H, O and small molecules on Ru, Rh and Ir, derived from measurements, the mean absolute error was 0.33 eV (29% of the mean size) in rev-vdW-DF2, 0.49 (43%) in r²SCAN+rVV10, 0.33 (29%) in optB88-vdW and 0.29 (25%) in RPBE. In rev-vdW-DF2, all of them were too strong. RPBE's error is mostly that of NH₃ and two alkanes, which it binds too weakly or not at all. In rev-vdW-DF2, 7 differences between them of over 0.2 eV (0.61 on average) were 25% off, and 100% had the right sign. So rev-vdW-DF2 missed our pass mark (0.2 eV and 25%, with differences under 50% off and 85% right in sign). Trends between faces are barely tested. No measured case had a halogen, a precursor or a large ligand, or was on Mo or a compound.", "In all 26 whole reactions that were checked against tabulated enthalpies (of metal halides, carbonyls and RuO₄), all four methods put the way from the gaseous precursor to the film too far uphill, by a mean 1.6 to 1.9 eV a molecule (47% to 57% of the mean size). Their spread doesn't show this error, and how it's shared among the steps is unknown.", "A random 75 early fragments were searched again, about three times as hard and from another seed. In rev-vdW-DF2 that found a state over 0.1 eV lower (3% of a mean formation energy) in 6 of them, by at most 0.8 eV. The larger ones among them had had about 50 to 65 starts on PET-MAD, where later ones have 112."], "first_starts_that_became_something_else_on_PET-MAD": {"AlH(N(CH3)3)* + H*": 13, "Al(N(CH3)3)* + 2 H*": 3}, "formation_energy_eV": {"reaction": "Al(solid) + 3 CH4(g) + NH3(g) → AlH2(N(CH3)3)* + 2 H2(g)", "rev-vdW-DF2": -0.96, "r²SCAN+rVV10": -1.11, "optB88-vdW": -1.02, "RPBE": 0.79, "range": "1.90 eV, 196% of their mean size (0.15 eV without RPBE)", "signs": "differ, but only by RPBE's"}, "in_rev-vdW-DF2": {"bonded": "Al to 3 Ru; H to 1 Ru (×2)", "bonds_to_the_slab_Å": {"Al1–Ru(s)": [2.42, 2.45, 2.45], "H15–Ru(s)": [1.72], "H16–Ru(s)": [1.72]}, "own_bonds_Å": {"Al1–N6": 2.0, "C2–N6": 1.49, "N6–C7": 1.49, "N6–C11": 1.49, "Al1–H15": 1.87, "Al1–H16": 1.87}, "bader_charge_e": 1.07, "bader_charges_e": {"Al1": 2.0, "C2": 0.27, "N6": -1.16, "C7": 0.28, "C11": 0.27}, "work_function_eV": {"clean": 5.3, "with_it": 3.01}, "d_band_centre_of_the_bonded_atoms_when_clean_eV": -1.46, "largest_move_of_a_slab_atom_Å": 0.12, "wavenumbers_cm-1": "43 51 58 143 155 164 233 259 267 281 285 403 408 409 413 415 546 797 834 844 975 979 1037 1084 1084 1225 1226 1226 1394 1394 1424 1433 1433 1435 1452 1454 1464 1591 1604 2930 2930 2935 3014 3015 3016 3038 3039 3044", "poses_and_their_eV_above_it_on_the_structures_mesh": [["Al to 3 Ru; H to 1 Ru (×2)", 0.0], ["Al to 3 Ru; H to 1 Ru (×2)", 0.09]], "structure_Å": "Al1 0.00 0.00 1.83; C2 -0.28 -1.55 4.19; H3 0.64 -2.06 3.89; H4 -0.42 -1.64 5.28; H5 -1.13 -2.01 3.67; N6 -0.20 -0.11 3.82; C7 0.97 0.53 4.48; H8 0.86 0.47 5.58; H9 1.03 1.58 4.17; H10 1.89 0.02 4.18; C11 -1.46 0.59 4.19; H12 -1.39 1.65 3.89; H13 -1.61 0.52 5.28; H14 -2.30 0.13 3.66; H15 1.71 -0.77 1.76; H16 0.19 1.86 1.77; Ru(s) -1.39 -0.81 0.01; Ru(s) 1.50 -0.78 0.06; Ru(s) 0.08 1.70 0.06"}, "run_times": ["a search for a fragment's poses with the learned potential PET-MAD (80 atoms): 506 s on 16 vCPUs (AMD EPYC).", "relaxations with a learned potential, and not DFT (80 atoms): 30 s on one shared H100.", "rev-vdW-DF2 relaxation of a slab, 5 runs (64 to 80 atoms): 29 to 250 s each on 16 vCPUs (AMD EPYC).", "rev-vdW-DF2 single point on a slab, with a search for lower electronic states, 3 runs (64 to 80 atoms): 18 to 905 s each on 16 vCPUs (AMD EPYC, Intel Xeon).", "r²SCAN+rVV10 single point on a slab, with a search for lower electronic states, 2 runs (64 to 80 atoms): 115 to 171 s each on 16 vCPUs (AMD EPYC).", "optB88-vdW single point on a slab, with a search for lower electronic states, 2 runs (64 to 80 atoms): 35 to 141 s each on 16 vCPUs (AMD EPYC, Intel Xeon).", "RPBE single point on a slab, with a search for lower electronic states, 2 runs (64 to 80 atoms): 31 to 120 s each on 16 vCPUs (AMD EPYC, Intel Xeon).", "rev-vdW-DF2 force constants of an adsorbate by finite differences in the DFT code, 3 runs (80 atoms): 461 to 961 s each on 16 vCPUs (AMD EPYC, Intel Xeon)."]}